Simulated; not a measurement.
{"formula": "BaTiO3", "space_group": "C2/c", "property": "refractive index and optical absorption", "method": {"name": "r²SCAN by independent particles, moved to HSE06's gap, without excitons, local fields, phonons or spin–orbit coupling", "program": "dft", "known_error": "In our tests on 54 crystals with direct gaps over 1.2 eV, it missed the refractive index measured below the gap by 3% on average, while Abbe numbers were about a quarter too high, and absorption near the edge was often only half the measured."}, "notes": ["The onsets share the error of HSE06's gap. In our tests on 35 oxides of early transition metals to which it gave over 4 eV, HSE06's gap was always wider than the measured one, mostly an edge of absorption, by 1.0 eV on average.", "Coordinates of k are in the reciprocal axes of the conventional cell.", "The remaining notes are on the crystal's structure and ground state.", "The crystal lies 113 meV per atom above another structure of this formula, a measured one (COD 9016624) in space group R3m.", "In a wide-gap oxide of Ti, V, Nb, Ta, Mo or W, the gap in r²SCAN is typically 0 to 15% below the measured edge of absorption, by our tests."], "structure": {"cell": {"a": 10.982, "b": 10.933, "c": 6.082, "beta": 102.34}, "sites": [["Ba", "4e", 0, 0.098, 0.25], ["Ba", "4e", 0, 0.6803, 0.25], ["Ti", "8f", 0.2102, 0.4129, 0.2633], ["O", "8f", 0.1254, 0.1084, 0.6736], ["O", "8f", 0.1335, 0.2776, 0.1652], ["O", "8f", 0.1588, 0.4768, 0.5207]], "relaxed_in": "r²SCAN", "starting_structure": "a calculated one from the Alexandria database"}, "values": {"refractive_index_at_long_wavelengths": 1.85, "electronic_permittivity": 3.41, "refractive_index_at_589_nm": 1.88, "refractive_index_at_589_nm_by_polarisation": {"at 24° from c": 1.81, "along b": 1.89, "at 36° from a": 1.94}, "birefringence_at_long_wavelengths": 0.117, "birefringence_at_589_nm": 0.126, "abbe_number": 37, "onset_of_direct_absorption_at_1_per_μm_eV": 5.84, "onset_above_band_gap_eV": 0.03, "onset_of_direct_absorption_at_10_per_μm_eV": 5.93, "direct_absorption_at_589_nm_per_μm": 0, "efficiency_of_an_ideal_solar_cell_0.5_μm_thick_by_direct_absorption_percent": 0.0}, "measured": ["Measured on BaTiO3 (P4mm): electronic permittivity 5.76 (approximate, square of visible refractive index 2.4).", "Measured on BaTiO3 (P4mm): electronic permittivity 5.8 (from n squared).", "Measured on BaTiO3 (tetragonal perovskite, P4mm): electronic permittivity 5.3 (single crystal, ellipsometry).", "Measured on BaTiO3 (phase not stated): refractive index 2.4 (single crystal, at 589 nm, described as isotropic).", "Measured on BaTiO3 (tetragonal, P4mm): refractive index 2.437 (at 546 nm, in the basal plane, 298 K).", "Measured on BaTiO3 (cubic): refractive index 2.42 (single crystal, above 130 C).", "Measured on BaTiO3 (P4mm): refractive index 2.4 (single crystal, at 633 nm, in the basal plane).", "Measured on BaTiO3 (P4mm): refractive index 2.365 (at 546 nm).", "Measured on BaTiO3 (P4mm): size of the birefringence 0.064 (single crystal, at 600 nm).", "Measured on BaTiO3 (P4mm): size of the birefringence 0.097 (single crystal, at 450 nm).", "Measured on BaTiO3 (tetragonal, P4mm): size of the birefringence 0.055 (single crystal, 298 K, negative, n_c - n_a = -0.055)."], "ground_state": {"method": "r²SCAN", "program": "dft", "energy_above_hull_meV_per_atom": 113, "magnetic_order": "none"}, "notes_on_the_results": {"notes": ["Every transition is moved up by 1.22 eV, which makes the least direct gap 5.81 eV, as in HSE06. That is also its band gap.", "The transition across r²SCAN's least direct gap, at the zone-boundary point k = (0, 1, 0), is forbidden or nearly so: its Kane energy 2|p|²/m is under 0.01 eV. The first transition at that point whose mean Kane energy is 1 eV or more lies 0.46 eV higher.", "The polarisations' onsets lie close together: their spread, from where one reaches 1 per μm to where all do, is 0.04 eV.", "Up to 13 eV, the mean ε₂, smoothed by 0.1 eV, has peaks of 5.1 at 9.4 eV and 4.5 at 10.0 eV."]}, "run_times": {"this_property": ["HSE06 single point with band energies (20 atoms, 18 k-points, bands at 5 k-points): 21 s on 16 vCPUs (AMD EPYC).", "r²SCAN single point with independent-particle optics (20 atoms, 48 k-points, 24-point k-mesh for the optics, 191 bands, k·p interpolation between the k-points): 82 s on 4 vCPUs (AMD EPYC).", "r²SCAN single point with independent-particle optics (20 atoms, 48 k-points, 1 k-point for the optics, 83 empty bands): 29 s on 4 vCPUs (AMD EPYC).", "Together these used 13 vCPU-minutes."]}}